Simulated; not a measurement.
{"formula": "Ca3EuN2I2", "space_group": "Pm", "property": "effective masses", "method": {"name": "r²SCAN without spin–orbit coupling or phonons, as the bare bands' conductivity masses, averaged over each edge's carriers at 300 K", "program": "The DFT code and BoltzTraP2 26.3.1", "known_error": "We have no test on magnets or on bands as narrow as its holes', whose masses depend strongly on the functional, and whose real carriers often hop as small polarons."}, "notes": ["A carrier's mass is the harmonic mean over directions.", "The distance to the next band is the least at one k-point, among the states within 0.1 eV of the edge.", "A density-of-states mass is that of one band with both spins which would hold as many carriers.", "The moments are held in their order, which a real crystal may have lost at 300 K. Another order, even of nearly the same energy, can halve or double a heavy mass.", "Values are capped at 50 mₑ. A heavier mass is only rough, and the interpolation's noise can make it far too light.", "r²SCAN puts europium's filled 4f states too high, so the holes here may be theirs where a real crystal's aren't.", "Coordinates of k are in the reciprocal axes of the conventional cell.", "The remaining notes are on the crystal's structure and ground state.", "r²SCAN can make the volume of a compound of divalent Eu 5% too small.", "r²SCAN puts europium's filled 4f states too high, so the real gap may be much wider than r²SCAN's.", "The ground state's two gaps alone don't show whether spin–orbit coupling has inverted the bands.", "With spin–orbit coupling a gap in r²SCAN is usually too narrow, unless the bands are inverted, so it needn't be nearer the real one than the gap without.", "r²SCAN can choose the wrong magnetic order, or give one to a crystal that really has none."], "caution": "Some of these results are doubtful; see the notes after them.", "structure": {"cell": {"a": 6.635, "b": 3.825, "c": 7.696, "beta": 106.78}, "sites": [["Ca", "1a", 0, 0, 0], ["Ca", "1a", 0.4408, 0, 0.3295], ["Ca", "1b", 0.4969, 0.5, 0.0026], ["Eu", "1b", 0.9443, 0.5, 0.3365], ["N", "1a", 0.7185, 0, 0.1669], ["N", "1b", 0.2214, 0.5, 0.1659], ["I", "1a", 0.2257, 0, 0.6774], ["I", "1b", 0.7186, 0.5, 0.6711]], "relaxed_in": "r²SCAN", "starting_structure": "a calculated one, made by putting other elements into a structure from the Materials Project or the Crystallography Open Database and relaxing it with the learned potential PET-OMat"}, "values": {"electron_mass_mₑ": 0.68, "electron_masses_by_direction_mₑ": {"at 18° from a": 0.55, "along b": 0.65, "at 18° from the normal to the ab plane": 0.92}, "electron_density_of_states_mass_mₑ": 0.77, "effective_density_of_conduction_states_at_300_K_per_cm3": 1.7e+19, "conduction_bottom_at": "zone-boundary point k = (0.5, 0.5, −0.5)", "distance_to_the_next_conduction_band_of_its_spin_eV": 0.01, "distance_to_the_conduction_bottom_of_the_other_spin_eV": 0.19, "hole_mass_mₑ": 49, "hole_masses_by_direction_mₑ": {"along b": 20, "at 5° from the normal to the bc plane": "over 50", "at 5° from c": "over 50"}, "hole_density_of_states_mass_mₑ": 18, "effective_density_of_valence_states_at_300_K_per_cm3": 1.9e+21, "valence_top_at": "zone-boundary point k = (0, 0.5, 0.5)", "distance_to_the_next_valence_band_of_its_spin_eV": 0.01, "distance_to_the_valence_top_of_the_other_spin_eV": 2.16}, "ground_state": {"method": "r²SCAN", "program": "dft", "energy_above_hull_meV_per_atom": 12, "magnetic_order": "ferromagnetic"}, "notes_on_the_results": {"notes": ["Spin–orbit coupling, which is left out, takes much of r²SCAN's gap, so the real masses may be far from these, and even several times lighter.", "Holes, whose edge lies at the zone-boundary point k = (0, 0.5, 0.5): 19.5 mₑ along b, 140 at 5° from the normal to the bc plane and 320 at 5° from c, with a harmonic mean of 48.7. Their density-of-states mass, that of one band with both spins which would hold as many carriers as all their valleys do, is 18.1 mₑ. At the edge's own wavevector, the next band of its spin lies 0.10 eV lower. Among the states within 0.1 eV of the edge, that vertical distance falls to about 0.01 eV. The other spin's edge lies about 2.16 eV lower.", "The gap of these bands, 0.29 eV, is well under HSE06's, 1.68, so their edges may be other states than the real ones, or have other shapes.", "The remaining notes are on the crystal's structure and ground state.", "Another structure of this formula, one from OQMD in space group P3m1, lies 7 meV per atom below the crystal."]}, "run_times": {"this_property": ["r²SCAN single point with band energies, 5 runs (8 atoms, 240 k-points, spin-polarised): from 17 s (bands at 258 k-points) to 44 s (bands at 320 k-points) on 16 vCPUs, summing to 2.4 min.", "BoltzTraP2, band interpolation and Boltzmann transport (8 atoms, 11 bands, 588 irreducible k-points): 11 s on 4 vCPUs (AMD EPYC).", "Together these used 40 vCPU-minutes."]}}